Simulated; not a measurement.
{"formula": "KLaFe(CN)6", "space_group": "P-31c", "property": "spin–orbit splittings at the band edges", "method": {"name": "r²SCAN with spin–orbit coupling", "program": "dft", "known_error": "In our tests on 11 semiconductors with no atom heavier than tellurium, r²SCAN's split-off energies were typically 5% under the measured ones (in Carrier and Wei, arXiv:cond-mat/0403409), while its gaps are usually too narrow, and its spin splittings have had only one test against measurement (Sakano et al., arXiv:1205.3005)."}, "notes": ["The bands, and so the gap, were made self-consistent with spin–orbit coupling, with no atom moved.", "The crystal has an inversion, which with time reversal keeps every level twofold, so no band's spins are split.", "The remaining notes are on the crystal's structure and ground state.", "The gap in r²SCAN is typically 20 to 30% too narrow, by our tests."], "values": {"r²SCAN_gap_without_the_coupling_eV": 3.81, "r²SCAN_gap_with_the_coupling_eV": 3.76, "valence_top_at": "M", "conduction_bottom_at": "Γ", "valence_spin_splitting_meV": 0, "valence_spin_splitting_coefficient_α_eV_Å": 0, "conduction_spin_splitting_meV": 0, "conduction_spin_splitting_coefficient_α_eV_Å": 0}, "structure": {"cell": {"a": 7.164, "c": 12.322}, "sites": [["K", "2c", "1/3", "2/3", 0.25], ["La", "2d", "2/3", "1/3", 0.25], ["Fe", "2b", 0, 0, 0], ["C", "12i", 0.0225, 0.2246, 0.5871], ["N", "12i", 0.038, 0.3666, 0.6411]], "relaxed_in": "r²SCAN", "starting_structure": "a measured one from the Crystallography Open Database"}, "ground_state": {"method": "r²SCAN", "program": "dft", "energy_above_hull_meV_per_atom": 131, "magnetic_order": "none"}, "notes_on_the_results": {"notes": ["Without the coupling, neither edge is a threefold level that lies clear of the other bands, so no split-off energy is given."]}, "run_times": {"this_property": ["r²SCAN+SOC single point with band energies (30 atoms, 32 k-points, with a search for the band edges over many further k-points): 35 s on 16 vCPUs (AMD EPYC)."]}}